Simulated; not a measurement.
{"formula": "Li3TeI", "space_group": "P2_1/m", "property": "band gap", "method": {"name": "HSE06, without phonons or spin–orbit coupling, but for the values that name the coupling", "program": "dft", "known_error": "In our tests on 150 semiconductors to which it gave 1 to 4 eV, HSE06 missed the measured gap by 0.3 eV on average, and was up to about 1 eV too narrow in ionic ones."}, "notes": ["The change that spin–orbit coupling makes to the gap is from HSE06 made self-consistent with it.", "In our tests on 16 gaps under 4 eV, HSE06 with the coupling was 0.2 eV narrower than measured on average, and it can be 1 eV narrower in an ionic crystal.", "Coordinates of k are in the reciprocal axes of the conventional cell."], "values": {"band_gap_eV": 3.63, "gap_type": "indirect, but nearly direct", "valence_top_at": "zone-boundary point k = (0, 0, 0.5)", "conduction_bottom_at": "Γ", "least_direct_gap_eV": 3.65, "least_direct_gap_at": "Γ", "band_gap_with_spin_orbit_eV": 3.38, "gap_type_with_spin_orbit": "direct, or nearly so", "least_direct_gap_with_spin_orbit_eV": 3.38}, "structure": {"cell": {"a": 7.745, "b": 4.563, "c": 7.972, "beta": 106.61}, "sites": [["Li", "2e", 0.108, 0.25, 0.1303], ["Li", "2e", 0.3682, 0.25, 0.8875], ["Li", "2e", 0.6331, 0.25, 0.6217], ["Te", "2e", 0.7432, 0.25, 0.9757], ["I", "2e", 0.2523, 0.25, 0.5113]], "relaxed_in": "r²SCAN+rVV10", "starting_structure": "a calculated one from the Alexandria database"}, "ground_state": {"method": "r²SCAN+rVV10", "program": "dft", "energy_above_hull_meV_per_atom": 37, "band_gap_eV": 3.23, "band_gap_with_spin_orbit_eV": 3.01, "magnetic_order": "none"}, "run_times": {"this_property": ["HSE06 single point with band energies, 2 runs (10 atoms): 11 s (24 k-points, bands at 2 k-points) and 11 s (18 k-points, bands at 1 k-point) on 16 vCPUs (Intel Xeon).", "HSE06+SOC single point with band energies (10 atoms, 18 k-points, bands at 1 k-point): 47 s on 16 vCPUs (Intel Xeon).", "Together these used 18 vCPU-minutes."]}}